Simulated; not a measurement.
{"material": "amorphous Si₀.₆B₀.₄O₁.₈ on GaN", "family": "amorphous insulators on GaN and silicon carbide", "design": {"channel": "GaN", "host": "Si", "guest": "B", "share": 0.4, "nitrogen": 0}, "what": "one periodic stack of amorphous Si₀.₆B₀.₄O₁.₈ and GaN(0001), with two interfaces", "formula": "Ga120B18H18N120O90Si27", "method": "Quenched from the melt with the learned potential PET-MAD, and partly relaxed in r²SCAN with the channel's inner planes held. The barriers use this stack's line-up, HSE06 edges for the channel, and dielectric-dependent PBE0 edges for the vibrating glass. The channel is two mirrored halves, whose backs are capped with hydrogen and face each other across a gap.", "check_against_measurements": {"summary": "Barriers for holes were compared with 18 photoemission values from three groups, mostly of simple oxides on GaN. A change of insulator within one group's values was 0.63 eV off, against 1.03 eV for predicting no change, but among the metal oxides alone it was hardly better than predicting no change. Barriers for electrons failed the same check (1.6 eV off, no better than no change), and oxynitrides, the interface's own dipole and the other properties are unchecked.", "properties": {"barrier for holes": {"bar": "missed, with an error in a change of 0.63 eV, where 0.5 was allowed and predicting no change gives 1.03", "least_change_taken_as_resolved": "0.65 eV"}}, "failed": {"barrier for electrons": "an error in a change of 1.63 eV, against a bar of 0.50 and 1.60 for predicting no change"}}, "known_limit": "Against 12 measured cases on GaN and SiC, ten of this method's conduction edges were within about 0.8 eV, as often high as low. MgO's was about 3 eV too low, and that of an oxide of Al and Ti 1.5 eV too high. So a change in the barrier for electrons between insulators was no better than predicting none.", "caveats": ["By our own rule, a cell is partly crystallised if its cations' strongest Bragg peak is over half a perfect crystal's. Glassy ones have 0.15 to 0.4 of it, and some lie between.", "The hybrid's gaps of these glasses can miss those of real films by about 2 eV either way. Silica's is 9.9 eV against a measured 8.9 (Afanas'ev and Stesmans, 2000), and MgO's barriers on GaN are 2.3 eV for holes and 0.1 for electrons, against a measured 1.2 and 2.8 (Supardan and colleagues, 2019)."], "against_photoemission": "This very pair wasn't compared. In the check's SiO₂ on GaN, the barrier for holes is within 0.1 eV of the median of 2 series of measurements (whose values span 1.2 eV). This design may miss by another amount.", "quench_ps": 13.8, "partly_crystallised": false, "strongest_bragg_peak_of_the_cations": 0.174, "barriers_ev": {"electrons": 6.231, "holes": 1.008}, "r2scan_gap_at_one_k_point_ev": 0.076, "largest_force_left_ev_angstrom": 0.138, "structure_from_learned_potential": {"lattice_angstrom": [[9.567, 5.524, 0.0], [-9.567, 5.524, 0.0], [0.0, 0.0, 47.796]], "sites_fractional": [["Ga", 0.0047, 0.4995, 0.5835], ["Ga", 0.1687, 0.8411, 0.585], ["Ga", 0.9982, 0.9963, 0.586], ["Ga", 0.1797, 0.3307, 0.5884], ["Ga", 0.3212, 0.6586, 0.589], ["Ga", 0.3357, 0.1729, 0.5892], ["Ga", 0.5044, 0.4991, 0.5873], ["Ga", 0.6669, 0.8333, 0.5804], ["Ga", 0.4958, 0.9974, 0.5875], ["Ga", 0.6686, 0.3352, 0.5861], ["Ga", 0.8397, 0.669, 0.5857], ["Ga", 0.8377, 0.1685, 0.5901], ["N", 0.1666, 0.6725, 0.5731], ["N", 0.3346, 0.0032, 0.572], ["N", 0.165, 0.1597, 0.5729], ["N", 0.3396, 0.5034, 0.5744], ["N", 0.4951, 0.8267, 0.5752], ["N", 0.5023, 0.3336, 0.5736], ["N", 0.6718, 0.6687, 0.5734], ["N", 0.8327, 0.0022, 0.5737], ["N", 0.6682, 0.1657, 0.576], ["N", 0.8351, 0.4977, 0.5719], ["N", 0.0009, 0.8328, 0.572], ["N", 0.0086, 0.3315, 0.5753], ["Ga", 0.1673, 0.6685, 0.5322], ["Ga", 0.3333, 0.0012, 0.5323], ["Ga", 0.1674, 0.1658, 0.5327], ["Ga", 0.334, 0.5004, 0.5332], ["Ga", 0.4972, 0.8323, 0.5326], ["Ga", 0.4993, 0.3321, 0.5328], ["Ga", 0.6671, 0.6652, 0.5319], ["Ga", 0.8352, 0.0022, 0.5321], ["Ga", 0.6669, 0.1664, 0.5336], ["Ga", 0.8331, 0.4995, 0.5317], ["Ga", 0.0006, 0.8335, 0.5318], ["Ga", 0.0016, 0.3319, 0.5332], ["N", 0.0, 0.5, 0.5193], ["N", 0.1667, 0.8333, 0.5193], ["N", 0.0, 0.0, 0.5193], ["N", 0.1667, 0.3333, 0.5193], ["N", 0.3333, 0.6667, 0.5193], ["N", 0.3333, 0.1667, 0.5193], ["N", 0.5, 0.5, 0.5193], ["N", 0.6667, 0.8333, 0.5193], ["N", 0.5, 0.0, 0.5193], ["N", 0.6667, 0.3333, 0.5193], ["N", 0.8333, 0.6667, 0.5193], ["N", 0.8333, 0.1667, 0.5193], ["Ga", 0.0, 0.5, 0.4783], ["Ga", 0.1667, 0.8333, 0.4783], ["Ga", 0.0, 0.0, 0.4783], ["Ga", 0.1667, 0.3333, 0.4783], ["Ga", 0.3333, 0.6667, 0.4783], ["Ga", 0.3333, 0.1667, 0.4783], ["Ga", 0.5, 0.5, 0.4783], ["Ga", 0.6667, 0.8333, 0.4783], ["Ga", 0.5, 0.0, 0.4783], ["Ga", 0.6667, 0.3333, 0.4783], ["Ga", 0.8333, 0.6667, 0.4783], ["Ga", 0.8333, 0.1667, 0.4783], ["N", 0.1667, 0.6667, 0.465], ["N", 0.3333, 1.0, 0.465], ["N", 0.1667, 0.1667, 0.465], ["N", 0.3333, 0.5, 0.465], ["N", 0.5, 0.8333, 0.465], ["N", 0.5, 0.3333, 0.465], ["N", 0.6667, 0.6667, 0.465], ["N", 0.8333, 1.0, 0.465], ["N", 0.6667, 0.1667, 0.465], ["N", 0.8333, 0.5, 0.465], ["N", 0.0, 0.8333, 0.465], ["N", 1.0, 0.3333, 0.465], ["Ga", 0.1667, 0.6667, 0.424], ["Ga", 0.3333, 1.0, 0.424], ["Ga", 0.1667, 0.1667, 0.424], ["Ga", 0.3333, 0.5, 0.424], ["Ga", 0.5, 0.8333, 0.424], ["Ga", 0.5, 0.3333, 0.424], ["Ga", 0.6667, 0.6667, 0.424], ["Ga", 0.8333, 1.0, 0.424], ["Ga", 0.6667, 0.1667, 0.424], ["Ga", 0.8333, 0.5, 0.424], ["Ga", 0.0, 0.8333, 0.424], ["Ga", 1.0, 0.3333, 0.424], ["N", 0.0, 0.5, 0.4106], ["N", 0.1667, 0.8333, 0.4106], ["N", 0.0, 0.0, 0.4106], ["N", 0.1667, 0.3333, 0.4106], ["N", 0.3333, 0.6667, 0.4106], ["N", 0.3333, 0.1667, 0.4106], ["N", 0.5, 0.5, 0.4106], ["N", 0.6667, 0.8333, 0.4106], ["N", 0.5, 0.0, 0.4106], ["N", 0.6667, 0.3333, 0.4106], ["N", 0.8333, 0.6667, 0.4106], ["N", 0.8333, 0.1667, 0.4106], ["Ga", 0.0, 0.5, 0.3697], ["Ga", 0.1667, 0.8333, 0.3697], ["Ga", 0.0, 0.0, 0.3697], ["Ga", 0.1667, 0.3333, 0.3697], ["Ga", 0.3333, 0.6667, 0.3697], ["Ga", 0.3333, 0.1667, 0.3697], ["Ga", 0.5, 0.5, 0.3697], ["Ga", 0.6667, 0.8333, 0.3697], ["Ga", 0.5, 0.0, 0.3697], ["Ga", 0.6667, 0.3333, 0.3697], ["Ga", 0.8333, 0.6667, 0.3697], ["Ga", 0.8333, 0.1667, 0.3697], ["N", 0.1667, 0.6667, 0.3563], ["N", 0.3333, 1.0, 0.3563], ["N", 0.1667, 0.1667, 0.3563], ["N", 0.3333, 0.5, 0.3563], ["N", 0.5, 0.8333, 0.3563], ["N", 0.5, 0.3333, 0.3563], ["N", 0.6667, 0.6667, 0.3563], ["N", 0.8333, 1.0, 0.3563], ["N", 0.6667, 0.1667, 0.3563], ["N", 0.8333, 0.5, 0.3563], ["N", 0.0, 0.8333, 0.3563], ["N", 1.0, 0.3333, 0.3563], ["H", 0.3333, 1.0, 0.3349], ["H", 0.1667, 0.1667, 0.3349], ["H", 0.3333, 0.5, 0.3349], ["H", 0.5, 0.8333, 0.3349], ["H", 0.6667, 0.6667, 0.3349], ["H", 0.6667, 0.1667, 0.3349], ["H", 0.8333, 0.5, 0.3349], ["H", 0.0, 0.8333, 0.3349], ["H", 1.0, 0.3333, 0.3349], ["Ga", 0.0047, 0.5002, 0.0004], ["Ga", 0.1676, 0.8404, 0.9998], ["Ga", 0.9946, 0.9946, 0.0004], ["Ga", 0.1596, 0.3338, 0.9996], ["Ga", 0.3351, 0.6694, 0.0007], ["Ga", 0.3388, 0.1731, 0.0005], ["Ga", 0.4981, 0.5017, 0.0073], ["Ga", 0.6634, 0.8353, 0.0018], ["Ga", 0.5019, 0.0009, 0.0018], ["Ga", 0.6705, 0.3354, 0.0025], ["Ga", 0.8315, 0.6621, 0.9994], ["Ga", 0.8315, 0.1706, 0.9988], ["N", 0.1701, 0.6742, 0.0128], ["N", 0.336, 0.0064, 0.0133], ["N", 0.1653, 0.1651, 0.0109], ["N", 0.3291, 0.4981, 0.0138], ["N", 0.501, 0.8342, 0.0156], ["N", 0.5017, 0.3369, 0.0151], ["N", 0.6666, 0.6693, 0.0133], ["N", 0.8329, 0.0019, 0.0124], ["N", 0.6669, 0.167, 0.0144], ["N", 0.8378, 0.5017, 0.0136], ["N", 0.9954, 0.8304, 0.0134], ["N", 0.9958, 0.3304, 0.0147], ["Ga", 0.167, 0.6679, 0.054], ["Ga", 0.3338, 0.0005, 0.0544], ["Ga", 0.1665, 0.1667, 0.0537], ["Ga", 0.3309, 0.4998, 0.0552], ["Ga", 0.5001, 0.8335, 0.0554], ["Ga", 0.5003, 0.3323, 0.0559], ["Ga", 0.6687, 0.6686, 0.0552], ["Ga", 0.8337, 0.0014, 0.0542], ["Ga", 0.6673, 0.1662, 0.0547], ["Ga", 0.8348, 0.5005, 0.0544], ["Ga", 0.9996, 0.8327, 0.0543], ["Ga", 0.9987, 0.3326, 0.0546], ["N", 0.0, 0.5, 0.0677], ["N", 0.1667, 0.8333, 0.0677], ["N", 0.0, 0.0, 0.0677], ["N", 0.1667, 0.3333, 0.0677], ["N", 0.3333, 0.6667, 0.0677], ["N", 0.3333, 0.1667, 0.0677], ["N", 0.5, 0.5, 0.0677], ["N", 0.6667, 0.8333, 0.0677], ["N", 0.5, 0.0, 0.0677], ["N", 0.6667, 0.3333, 0.0677], ["N", 0.8333, 0.6667, 0.0677], ["N", 0.8333, 0.1667, 0.0677], ["Ga", 0.0, 0.5, 0.1087], ["Ga", 0.1667, 0.8333, 0.1087], ["Ga", 0.0, 0.0, 0.1087], ["Ga", 0.1667, 0.3333, 0.1087], ["Ga", 0.3333, 0.6667, 0.1087], ["Ga", 0.3333, 0.1667, 0.1087], ["Ga", 0.5, 0.5, 0.1087], ["Ga", 0.6667, 0.8333, 0.1087], ["Ga", 0.5, 0.0, 0.1087], ["Ga", 0.6667, 0.3333, 0.1087], ["Ga", 0.8333, 0.6667, 0.1087], ["Ga", 0.8333, 0.1667, 0.1087], ["N", 0.1667, 0.6667, 0.1221], ["N", 0.3333, 1.0, 0.1221], ["N", 0.1667, 0.1667, 0.1221], ["N", 0.3333, 0.5, 0.1221], ["N", 0.5, 0.8333, 0.1221], ["N", 0.5, 0.3333, 0.1221], ["N", 0.6667, 0.6667, 0.1221], ["N", 0.8333, 1.0, 0.1221], ["N", 0.6667, 0.1667, 0.1221], ["N", 0.8333, 0.5, 0.1221], ["N", 0.0, 0.8333, 0.1221], ["N", 1.0, 0.3333, 0.1221], ["Ga", 0.1667, 0.6667, 0.163], ["Ga", 0.3333, 1.0, 0.163], ["Ga", 0.1667, 0.1667, 0.163], ["Ga", 0.3333, 0.5, 0.163], ["Ga", 0.5, 0.8333, 0.163], ["Ga", 0.5, 0.3333, 0.163], ["Ga", 0.6667, 0.6667, 0.163], ["Ga", 0.8333, 1.0, 0.163], ["Ga", 0.6667, 0.1667, 0.163], ["Ga", 0.8333, 0.5, 0.163], ["Ga", 0.0, 0.8333, 0.163], ["Ga", 1.0, 0.3333, 0.163], ["N", 0.0, 0.5, 0.1764], ["N", 0.1667, 0.8333, 0.1764], ["N", 0.0, 0.0, 0.1764], ["N", 0.1667, 0.3333, 0.1764], ["N", 0.3333, 0.6667, 0.1764], ["N", 0.3333, 0.1667, 0.1764], ["N", 0.5, 0.5, 0.1764], ["N", 0.6667, 0.8333, 0.1764], ["N", 0.5, 0.0, 0.1764], ["N", 0.6667, 0.3333, 0.1764], ["N", 0.8333, 0.6667, 0.1764], ["N", 0.8333, 0.1667, 0.1764], ["Ga", 0.0, 0.5, 0.2174], ["Ga", 0.1667, 0.8333, 0.2174], ["Ga", 0.0, 0.0, 0.2174], ["Ga", 0.1667, 0.3333, 0.2174], ["Ga", 0.3333, 0.6667, 0.2174], ["Ga", 0.3333, 0.1667, 0.2174], ["Ga", 0.5, 0.5, 0.2174], ["Ga", 0.6667, 0.8333, 0.2174], ["Ga", 0.5, 0.0, 0.2174], ["Ga", 0.6667, 0.3333, 0.2174], ["Ga", 0.8333, 0.6667, 0.2174], ["Ga", 0.8333, 0.1667, 0.2174], ["N", 0.1667, 0.6667, 0.2307], ["N", 0.3333, 1.0, 0.2307], ["N", 0.1667, 0.1667, 0.2307], ["N", 0.3333, 0.5, 0.2307], ["N", 0.5, 0.8333, 0.2307], ["N", 0.5, 0.3333, 0.2307], ["N", 0.6667, 0.6667, 0.2307], ["N", 0.8333, 1.0, 0.2307], ["N", 0.6667, 0.1667, 0.2307], ["N", 0.8333, 0.5, 0.2307], ["N", 0.0, 0.8333, 0.2307], ["N", 1.0, 0.3333, 0.2307], ["H", 0.3333, 1.0, 0.2521], ["H", 0.1667, 0.1667, 0.2521], ["H", 0.3333, 0.5, 0.2521], ["H", 0.5, 0.8333, 0.2521], ["H", 0.6667, 0.6667, 0.2521], ["H", 0.6667, 0.1667, 0.2521], ["H", 0.8333, 0.5, 0.2521], ["H", 0.0, 0.8333, 0.2521], ["H", 1.0, 0.3333, 0.2521], ["Si", 0.4305, 0.5733, 0.7272], ["Si", 0.5244, 0.2548, 0.7389], ["B", 0.1362, 0.8626, 0.8898], ["O", 0.2941, 0.4461, 0.7401], ["O", 0.5208, 0.5251, 0.7081], ["O", 0.2702, 0.9863, 0.7161], ["O", 0.1032, 0.2139, 0.735], ["O", 0.862, 0.5936, 0.857], ["O", 0.0148, 0.6717, 0.7579], ["O", 0.8389, 0.0422, 0.9241], ["O", 0.3449, 0.342, 0.9208], ["O", 0.8565, 0.0582, 0.6764], ["O", 0.9293, 0.0627, 0.7776], ["B", 0.4825, 0.8216, 0.7044], ["B", 0.5035, 0.2064, 0.8123], ["B", 0.3178, 0.5229, 0.8134], ["Si", 0.8823, 0.5256, 0.885], ["O", 0.193, 0.4094, 0.8083], ["O", 0.1133, 0.3985, 0.7082], ["O", 0.1029, 0.9944, 0.7549], ["Si", 0.4795, 0.4395, 0.9006], ["O", 0.8751, 0.9698, 0.7271], ["Si", 0.7313, 0.8455, 0.8275], ["O", 0.47, 0.5703, 0.8892], ["Si", 0.8053, 0.9025, 0.9396], ["O", 0.8865, 0.6167, 0.9124], ["O", 0.5795, 0.3383, 0.8018], ["O", 0.564, 0.1354, 0.7453], ["Si", 0.5176, 0.7408, 0.779], ["O", 0.6177, 0.7726, 0.8528], ["O", 0.4987, 0.9696, 0.9645], ["O", 0.7952, 0.6367, 0.9626], ["O", 0.4835, 0.3407, 0.8767], ["O", 0.7245, 0.4141, 0.6256], ["B", 0.099, 0.5079, 0.9061], ["Si", 0.2228, 0.2541, 0.6512], ["Si", 0.7864, 0.9304, 0.6986], ["O", 0.6267, 0.4526, 0.666], ["O", 0.8554, 0.8157, 0.8369], ["O", 0.0455, 0.3897, 0.922], ["O", 0.0463, 0.5309, 0.7993], ["Si", 0.7674, 0.6274, 0.9296], ["O", 0.4705, 0.8375, 0.9176], ["O", 0.1652, 0.8954, 0.9636], ["O", 0.8205, 0.1767, 0.961], ["O", 0.8376, 0.1611, 0.6275], ["Si", 0.6339, 0.223, 0.9012], ["O", 0.0385, 0.4945, 0.9639], ["O", 0.018, 0.8261, 0.6684], ["O", 0.1117, 0.5567, 0.6666], ["O", 0.8884, 0.6558, 0.6227], ["B", 0.1444, 0.3606, 0.7355], ["Si", 0.4983, 0.3989, 0.6885], ["O", 0.6257, 0.887, 0.7028], ["O", 0.0148, 0.7375, 0.8122], ["O", 0.653, 0.7763, 0.7985], ["O", 0.272, 0.3035, 0.6186], ["O", 0.8018, 0.5177, 0.7913], ["O", 0.8931, 0.3123, 0.6742], ["O", 0.4196, 0.9014, 0.7018], ["O", 0.5024, 0.0924, 0.8032], ["O", 0.694, 0.0824, 0.7799], ["Si", 0.9699, 0.6137, 0.7891], ["O", 0.1821, 0.743, 0.7143], ["O", 0.3982, 0.1382, 0.6231], ["O", 0.519, 0.2863, 0.706], ["O", 0.4898, 0.8642, 0.7698], ["O", 0.3822, 0.5279, 0.8386], ["O", 0.9491, 0.5104, 0.7112], ["Si", 0.4955, 0.8362, 0.9505], ["Si", 0.5185, 0.0263, 0.7725], ["Si", 0.8295, 0.1033, 0.7957], ["O", 0.4023, 0.2486, 0.9615], ["O", 0.421, 0.9341, 0.6229], ["Si", 0.0184, 0.442, 0.6917], ["O", 0.368, 0.2014, 0.7513], ["Si", 0.3294, 0.7614, 0.8977], ["O", 0.3955, 0.6878, 0.9648], ["O", 0.4276, 0.1999, 0.8363], ["O", 0.8037, 0.8059, 0.6842], ["O", 0.6487, 0.3184, 0.9651], ["B", 0.2908, 0.8761, 0.7108], ["O", 0.0775, 0.8363, 0.8643], ["O", 0.5361, 0.6636, 0.7523], ["O", 0.0842, 0.2684, 0.6534], ["O", 0.2251, 0.5805, 0.6224], ["O", 0.6125, 0.5014, 0.9222], ["O", 0.5359, 0.1543, 0.8742], ["O", 0.6632, 0.8559, 0.9601], ["B", 0.6759, 0.4162, 0.7818], ["O", 0.7914, 0.0108, 0.8249], ["O", 0.3509, 0.3426, 0.6721], ["B", 0.1163, 0.5519, 0.6391], ["Si", 0.079, 0.9412, 0.6442], ["O", 0.9287, 0.7328, 0.7128], ["B", 0.6303, 0.462, 0.6384], ["B", 0.3059, 0.2413, 0.9396], ["O", 0.9767, 0.4978, 0.6242], ["Si", 0.0596, 0.3957, 0.7907], ["O", 0.9711, 0.9487, 0.6228], ["B", 0.4806, 0.2309, 0.8619], ["B", 0.3462, 0.9992, 0.6263], ["O", 0.9247, 0.2648, 0.8051], ["Si", 0.9142, 0.1956, 0.6577], ["O", 0.0277, 0.524, 0.8844], ["B", 0.5341, 0.266, 0.9501], ["O", 0.2271, 0.6155, 0.9136], ["O", 0.403, 0.6819, 0.7089], ["O", 0.7537, 0.3733, 0.8911], ["O", 0.3327, 0.9599, 0.7672], ["O", 0.1793, 0.1274, 0.9417], ["Si", 0.9517, 0.7473, 0.8416], ["O", 0.1933, 0.9062, 0.6258], ["O", 0.6427, 0.3988, 0.7541], ["Si", 0.2633, 0.0319, 0.7487], ["O", 0.1775, 0.0925, 0.6575], ["O", 0.0673, 0.3852, 0.7577], ["O", 0.2529, 0.854, 0.8963], ["Si", 0.0048, 0.0647, 0.7484], ["B", 0.7935, 0.1317, 0.9343], ["Si", 0.1006, 0.959, 0.9426], ["O", 0.7107, 0.15, 0.9159], ["O", 0.3753, 0.7291, 0.8682], ["O", 0.3773, 0.6343, 0.7962], ["B", 0.9149, 0.7869, 0.6886], ["O", 0.5194, 0.2186, 0.9239], ["O", 0.0792, 0.9064, 0.911], ["Si", 0.0206, 0.6662, 0.7244], ["O", 0.1448, 0.348, 0.9624], ["O", 0.5653, 0.5113, 0.623], ["Si", 0.4638, 0.651, 0.8607], ["B", 0.078, 0.4105, 0.9504], ["O", 0.9487, 0.9357, 0.9589], ["O", 0.7729, 0.7734, 0.9202], ["B", 0.8653, 0.5264, 0.6261]]}, "structure_after_r2scan": {"lattice_angstrom": [[9.567, 5.524, 0.0], [-9.567, 5.524, 0.0], [0.0, 0.0, 47.796]], "sites_fractional": [["Ga", 0.0046, 0.4984, 0.5843], ["Ga", 0.1672, 0.8397, 0.5855], ["Ga", 0.9974, 0.9947, 0.5861], ["Ga", 0.1787, 0.3302, 0.589], ["Ga", 0.3203, 0.6567, 0.5893], ["Ga", 0.3343, 0.1723, 0.5895], ["Ga", 0.5034, 0.4971, 0.5881], ["Ga", 0.667, 0.8322, 0.5814], ["Ga", 0.4943, 0.9955, 0.5875], ["Ga", 0.6675, 0.3334, 0.5866], ["Ga", 0.8391, 0.6673, 0.5862], ["Ga", 0.8363, 0.1666, 0.5897], ["N", 0.1659, 0.6713, 0.5733], ["N", 0.3332, 0.0017, 0.5719], ["N", 0.1638, 0.159, 0.5729], ["N", 0.3394, 0.5019, 0.5744], ["N", 0.4949, 0.8253, 0.5752], ["N", 0.5017, 0.3321, 0.5736], ["N", 0.6712, 0.6672, 0.5738], ["N", 0.8323, 0.0007, 0.5735], ["N", 0.6667, 0.1641, 0.5757], ["N", 0.8347, 0.4961, 0.5721], ["N", 0.9997, 0.8307, 0.5719], ["N", 0.0077, 0.3307, 0.5752], ["Ga", 0.167, 0.6684, 0.5325], ["Ga", 0.3329, 0.001, 0.5325], ["Ga", 0.1673, 0.1657, 0.5329], ["Ga", 0.3341, 0.5001, 0.5336], ["Ga", 0.4972, 0.8321, 0.5329], ["Ga", 0.4993, 0.332, 0.5331], ["Ga", 0.6671, 0.6651, 0.5324], ["Ga", 0.8349, 0.0018, 0.5324], ["Ga", 0.6666, 0.1664, 0.5337], ["Ga", 0.8332, 0.4993, 0.5321], ["Ga", 0.0005, 0.8332, 0.532], ["Ga", 0.0017, 0.3319, 0.5335], ["N", 0.0, 0.5, 0.5193], ["N", 0.1667, 0.8333, 0.5193], ["N", 0.0, 0.0, 0.5193], ["N", 0.1667, 0.3333, 0.5193], ["N", 0.3333, 0.6667, 0.5193], ["N", 0.3333, 0.1667, 0.5193], ["N", 0.5, 0.5, 0.5193], ["N", 0.6667, 0.8333, 0.5193], ["N", 0.5, 0.0, 0.5193], ["N", 0.6667, 0.3333, 0.5193], ["N", 0.8333, 0.6667, 0.5193], ["N", 0.8333, 0.1667, 0.5193], ["Ga", 0.0, 0.5, 0.4783], ["Ga", 0.1667, 0.8333, 0.4783], ["Ga", 0.0, 0.0, 0.4783], ["Ga", 0.1667, 0.3333, 0.4783], ["Ga", 0.3333, 0.6667, 0.4783], ["Ga", 0.3333, 0.1667, 0.4783], ["Ga", 0.5, 0.5, 0.4783], ["Ga", 0.6667, 0.8333, 0.4783], ["Ga", 0.5, 0.0, 0.4783], ["Ga", 0.6667, 0.3333, 0.4783], ["Ga", 0.8333, 0.6667, 0.4783], ["Ga", 0.8333, 0.1667, 0.4783], ["N", 0.1667, 0.6667, 0.465], ["N", 0.3333, 1.0, 0.465], ["N", 0.1667, 0.1667, 0.465], ["N", 0.3333, 0.5, 0.465], ["N", 0.5, 0.8333, 0.465], ["N", 0.5, 0.3333, 0.465], ["N", 0.6667, 0.6667, 0.465], ["N", 0.8333, 1.0, 0.465], ["N", 0.6667, 0.1667, 0.465], ["N", 0.8333, 0.5, 0.465], ["N", 0.0, 0.8333, 0.465], ["N", 1.0, 0.3333, 0.465], ["Ga", 0.1667, 0.6667, 0.424], ["Ga", 0.3333, 1.0, 0.424], ["Ga", 0.1667, 0.1667, 0.424], ["Ga", 0.3333, 0.5, 0.424], ["Ga", 0.5, 0.8333, 0.424], ["Ga", 0.5, 0.3333, 0.424], ["Ga", 0.6667, 0.6667, 0.424], ["Ga", 0.8333, 1.0, 0.424], ["Ga", 0.6667, 0.1667, 0.424], ["Ga", 0.8333, 0.5, 0.424], ["Ga", 0.0, 0.8333, 0.424], ["Ga", 1.0, 0.3333, 0.424], ["N", 0.0, 0.5, 0.4106], ["N", 0.1667, 0.8333, 0.4106], ["N", 0.0, 0.0, 0.4106], ["N", 0.1667, 0.3333, 0.4106], ["N", 0.3333, 0.6667, 0.4106], ["N", 0.3333, 0.1667, 0.4106], ["N", 0.5, 0.5, 0.4106], ["N", 0.6667, 0.8333, 0.4106], ["N", 0.5, 0.0, 0.4106], ["N", 0.6667, 0.3333, 0.4106], ["N", 0.8333, 0.6667, 0.4106], ["N", 0.8333, 0.1667, 0.4106], ["Ga", 0.0, 0.5, 0.3697], ["Ga", 0.1667, 0.8333, 0.3697], ["Ga", 0.0, 0.0, 0.3697], ["Ga", 0.1667, 0.3333, 0.3697], ["Ga", 0.3333, 0.6667, 0.3697], ["Ga", 0.3333, 0.1667, 0.3697], ["Ga", 0.5, 0.5, 0.3697], ["Ga", 0.6667, 0.8333, 0.3697], ["Ga", 0.5, 0.0, 0.3697], ["Ga", 0.6667, 0.3333, 0.3697], ["Ga", 0.8333, 0.6667, 0.3697], ["Ga", 0.8333, 0.1667, 0.3697], ["N", 0.1667, 0.6667, 0.3563], ["N", 0.3333, 1.0, 0.3563], ["N", 0.1667, 0.1667, 0.3563], ["N", 0.3333, 0.5, 0.3563], ["N", 0.5, 0.8333, 0.3563], ["N", 0.5, 0.3333, 0.3563], ["N", 0.6667, 0.6667, 0.3563], ["N", 0.8333, 1.0, 0.3563], ["N", 0.6667, 0.1667, 0.3563], ["N", 0.8333, 0.5, 0.3563], ["N", 0.0, 0.8333, 0.3563], ["N", 1.0, 0.3333, 0.3563], ["H", 0.3333, 1.0, 0.3349], ["H", 0.1667, 0.1667, 0.3349], ["H", 0.3333, 0.5, 0.3349], ["H", 0.5, 0.8333, 0.3349], ["H", 0.6667, 0.6667, 0.3349], ["H", 0.6667, 0.1667, 0.3349], ["H", 0.8333, 0.5, 0.3349], ["H", 0.0, 0.8333, 0.3349], ["H", 1.0, 0.3333, 0.3349], ["Ga", 0.0032, 0.4986, 0.9998], ["Ga", 0.1653, 0.838, 0.9991], ["Ga", 0.9927, 0.9924, 0.9997], ["Ga", 0.1581, 0.3326, 0.9992], ["Ga", 0.3335, 0.668, 0.0004], ["Ga", 0.3374, 0.1721, 1.0], ["Ga", 0.4975, 0.5011, 0.0062], ["Ga", 0.6617, 0.834, 0.0011], ["Ga", 0.5003, 0.9994, 0.0012], ["Ga", 0.6686, 0.3336, 0.0015], ["Ga", 0.8291, 0.6604, 0.9987], ["Ga", 0.8301, 0.1691, 0.998], ["N", 0.1688, 0.673, 0.0127], ["N", 0.3339, 0.0048, 0.0129], ["N", 0.1638, 0.1635, 0.0108], ["N", 0.3283, 0.4973, 0.0137], ["N", 0.5001, 0.8334, 0.0153], ["N", 0.5005, 0.336, 0.0148], ["N", 0.6656, 0.6689, 0.0133], ["N", 0.8316, 0.0005, 0.0121], ["N", 0.6658, 0.1657, 0.014], ["N", 0.836, 0.5002, 0.0132], ["N", 0.9936, 0.8288, 0.0131], ["N", 0.9941, 0.3288, 0.0145], ["Ga", 0.1668, 0.6678, 0.0538], ["Ga", 0.3335, 0.0003, 0.0541], ["Ga", 0.1661, 0.1664, 0.0535], ["Ga", 0.331, 0.4997, 0.0549], ["Ga", 0.5, 0.8335, 0.0552], ["Ga", 0.5003, 0.3324, 0.0555], ["Ga", 0.6683, 0.6685, 0.0549], ["Ga", 0.8335, 0.0013, 0.0538], ["Ga", 0.6672, 0.1661, 0.0544], ["Ga", 0.8346, 0.5004, 0.054], ["Ga", 0.9992, 0.8324, 0.054], ["Ga", 0.9984, 0.3324, 0.0544], ["N", 0.0, 0.5, 0.0677], ["N", 0.1667, 0.8333, 0.0677], ["N", 0.0, 0.0, 0.0677], ["N", 0.1667, 0.3333, 0.0677], ["N", 0.3333, 0.6667, 0.0677], ["N", 0.3333, 0.1667, 0.0677], ["N", 0.5, 0.5, 0.0677], ["N", 0.6667, 0.8333, 0.0677], ["N", 0.5, 0.0, 0.0677], ["N", 0.6667, 0.3333, 0.0677], ["N", 0.8333, 0.6667, 0.0677], ["N", 0.8333, 0.1667, 0.0677], ["Ga", 0.0, 0.5, 0.1087], ["Ga", 0.1667, 0.8333, 0.1087], ["Ga", 0.0, 0.0, 0.1087], ["Ga", 0.1667, 0.3333, 0.1087], ["Ga", 0.3333, 0.6667, 0.1087], ["Ga", 0.3333, 0.1667, 0.1087], ["Ga", 0.5, 0.5, 0.1087], ["Ga", 0.6667, 0.8333, 0.1087], ["Ga", 0.5, 0.0, 0.1087], ["Ga", 0.6667, 0.3333, 0.1087], ["Ga", 0.8333, 0.6667, 0.1087], ["Ga", 0.8333, 0.1667, 0.1087], ["N", 0.1667, 0.6667, 0.1221], ["N", 0.3333, 1.0, 0.1221], ["N", 0.1667, 0.1667, 0.1221], ["N", 0.3333, 0.5, 0.1221], ["N", 0.5, 0.8333, 0.1221], ["N", 0.5, 0.3333, 0.1221], ["N", 0.6667, 0.6667, 0.1221], ["N", 0.8333, 1.0, 0.1221], ["N", 0.6667, 0.1667, 0.1221], ["N", 0.8333, 0.5, 0.1221], ["N", 0.0, 0.8333, 0.1221], ["N", 1.0, 0.3333, 0.1221], ["Ga", 0.1667, 0.6667, 0.163], ["Ga", 0.3333, 1.0, 0.163], ["Ga", 0.1667, 0.1667, 0.163], ["Ga", 0.3333, 0.5, 0.163], ["Ga", 0.5, 0.8333, 0.163], ["Ga", 0.5, 0.3333, 0.163], ["Ga", 0.6667, 0.6667, 0.163], ["Ga", 0.8333, 1.0, 0.163], ["Ga", 0.6667, 0.1667, 0.163], ["Ga", 0.8333, 0.5, 0.163], ["Ga", 0.0, 0.8333, 0.163], ["Ga", 1.0, 0.3333, 0.163], ["N", 0.0, 0.5, 0.1764], ["N", 0.1667, 0.8333, 0.1764], ["N", 0.0, 0.0, 0.1764], ["N", 0.1667, 0.3333, 0.1764], ["N", 0.3333, 0.6667, 0.1764], ["N", 0.3333, 0.1667, 0.1764], ["N", 0.5, 0.5, 0.1764], ["N", 0.6667, 0.8333, 0.1764], ["N", 0.5, 0.0, 0.1764], ["N", 0.6667, 0.3333, 0.1764], ["N", 0.8333, 0.6667, 0.1764], ["N", 0.8333, 0.1667, 0.1764], ["Ga", 0.0, 0.5, 0.2174], ["Ga", 0.1667, 0.8333, 0.2174], ["Ga", 0.0, 0.0, 0.2174], ["Ga", 0.1667, 0.3333, 0.2174], ["Ga", 0.3333, 0.6667, 0.2174], ["Ga", 0.3333, 0.1667, 0.2174], ["Ga", 0.5, 0.5, 0.2174], ["Ga", 0.6667, 0.8333, 0.2174], ["Ga", 0.5, 0.0, 0.2174], ["Ga", 0.6667, 0.3333, 0.2174], ["Ga", 0.8333, 0.6667, 0.2174], ["Ga", 0.8333, 0.1667, 0.2174], ["N", 0.1667, 0.6667, 0.2307], ["N", 0.3333, 1.0, 0.2307], ["N", 0.1667, 0.1667, 0.2307], ["N", 0.3333, 0.5, 0.2307], ["N", 0.5, 0.8333, 0.2307], ["N", 0.5, 0.3333, 0.2307], ["N", 0.6667, 0.6667, 0.2307], ["N", 0.8333, 1.0, 0.2307], ["N", 0.6667, 0.1667, 0.2307], ["N", 0.8333, 0.5, 0.2307], ["N", 0.0, 0.8333, 0.2307], ["N", 1.0, 0.3333, 0.2307], ["H", 0.3333, 1.0, 0.2521], ["H", 0.1667, 0.1667, 0.2521], ["H", 0.3333, 0.5, 0.2521], ["H", 0.5, 0.8333, 0.2521], ["H", 0.6667, 0.6667, 0.2521], ["H", 0.6667, 0.1667, 0.2521], ["H", 0.8333, 0.5, 0.2521], ["H", 0.0, 0.8333, 0.2521], ["H", 1.0, 0.3333, 0.2521], ["Si", 0.4282, 0.5688, 0.727], ["Si", 0.5074, 0.2417, 0.7413], ["B", 0.1316, 0.8606, 0.8887], ["O", 0.2905, 0.4387, 0.7383], ["O", 0.518, 0.5243, 0.7066], ["O", 0.2574, 0.9768, 0.7168], ["O", 0.1008, 0.2056, 0.7383], ["O", 0.8568, 0.59, 0.8568], ["O", 0.0084, 0.6578, 0.7576], ["O", 0.8331, 0.0351, 0.9235], ["O", 0.3337, 0.3291, 0.9201], ["O", 0.8517, 0.05, 0.6751], ["O", 0.9111, 0.0457, 0.7781], ["B", 0.4785, 0.8204, 0.7052], ["B", 0.4967, 0.1834, 0.8131], ["B", 0.3084, 0.5159, 0.8133], ["Si", 0.8748, 0.5202, 0.8846], ["O", 0.1804, 0.4021, 0.8108], ["O", 0.0946, 0.3756, 0.7089], ["O", 0.0869, 0.9774, 0.756], ["Si", 0.4679, 0.4288, 0.8999], ["O", 0.8714, 0.9686, 0.7266], ["Si", 0.7208, 0.8382, 0.8285], ["O", 0.456, 0.5588, 0.8889], ["Si", 0.7981, 0.8951, 0.9389], ["O", 0.8763, 0.6083, 0.9125], ["O", 0.5963, 0.3101, 0.8032], ["O", 0.5487, 0.1229, 0.7467], ["Si", 0.5064, 0.7277, 0.7786], ["O", 0.6141, 0.7684, 0.855], ["O", 0.4949, 0.9667, 0.964], ["O", 0.7799, 0.6277, 0.9624], ["O", 0.4733, 0.3306, 0.8762], ["O", 0.7223, 0.4078, 0.6258], ["B", 0.093, 0.5067, 0.9062], ["Si", 0.2167, 0.2493, 0.6512], ["Si", 0.7811, 0.9263, 0.6985], ["O", 0.6115, 0.4271, 0.6663], ["O", 0.8459, 0.8072, 0.836], ["O", 0.0445, 0.3876, 0.9217], ["O", 0.0329, 0.5208, 0.8003], ["Si", 0.7557, 0.618, 0.9292], ["O", 0.4654, 0.8347, 0.9169], ["O", 0.1559, 0.8823, 0.9626], ["O", 0.8221, 0.1756, 0.9602], ["O", 0.8292, 0.1538, 0.6269], ["Si", 0.6291, 0.2165, 0.9004], ["O", 0.038, 0.4925, 0.9635], ["O", 0.0106, 0.8192, 0.6683], ["O", 0.1123, 0.5422, 0.6668], ["O", 0.8869, 0.6498, 0.6227], ["B", 0.1389, 0.3512, 0.7367], ["Si", 0.4873, 0.388, 0.6897], ["O", 0.6216, 0.8876, 0.702], ["O", 0.009, 0.7335, 0.8116], ["O", 0.6346, 0.7665, 0.8003], ["O", 0.2706, 0.2992, 0.6186], ["O", 0.7928, 0.5179, 0.7909], ["O", 0.8865, 0.306, 0.6732], ["O", 0.4136, 0.8986, 0.703], ["O", 0.4748, 0.0597, 0.8042], ["O", 0.6779, 0.0668, 0.7814], ["Si", 0.9611, 0.6063, 0.7891], ["O", 0.1748, 0.7348, 0.7136], ["O", 0.3963, 0.1345, 0.6229], ["O", 0.4987, 0.2743, 0.7084], ["O", 0.4798, 0.8495, 0.7675], ["O", 0.3847, 0.5302, 0.8373], ["O", 0.9421, 0.5055, 0.7095], ["Si", 0.4901, 0.833, 0.9498], ["Si", 0.5033, 0.0081, 0.773], ["Si", 0.8165, 0.0923, 0.7964], ["O", 0.3984, 0.2438, 0.961], ["O", 0.4151, 0.9285, 0.6224], ["Si", 0.0109, 0.4306, 0.6921], ["O", 0.352, 0.1842, 0.7543], ["Si", 0.3233, 0.7601, 0.897], ["O", 0.3908, 0.6853, 0.9644], ["O", 0.4211, 0.192, 0.8357], ["O", 0.7981, 0.8009, 0.6843], ["O", 0.645, 0.3152, 0.9644], ["B", 0.2828, 0.8692, 0.7116], ["O", 0.072, 0.834, 0.8634], ["O", 0.5348, 0.6539, 0.7525], ["O", 0.0764, 0.2617, 0.6513], ["O", 0.2183, 0.5668, 0.6214], ["O", 0.6014, 0.4921, 0.9215], ["O", 0.5301, 0.1468, 0.8736], ["O", 0.6577, 0.8516, 0.9596], ["B", 0.6718, 0.4032, 0.7828], ["O", 0.7818, 0.0036, 0.826], ["O", 0.3414, 0.3356, 0.6726], ["B", 0.1133, 0.5402, 0.6394], ["Si", 0.0724, 0.9349, 0.6444], ["O", 0.9239, 0.7284, 0.7131], ["B", 0.6231, 0.4494, 0.6392], ["B", 0.2986, 0.2327, 0.9396], ["O", 0.9747, 0.4926, 0.6246], ["Si", 0.0511, 0.3887, 0.7916], ["O", 0.9659, 0.941, 0.6223], ["B", 0.4731, 0.2223, 0.8614], ["B", 0.3425, 0.9956, 0.6265], ["O", 0.9135, 0.2549, 0.8043], ["Si", 0.9068, 0.1885, 0.6571], ["O", 0.0205, 0.5199, 0.8844], ["B", 0.5297, 0.2606, 0.9493], ["O", 0.2191, 0.6177, 0.9136], ["O", 0.4021, 0.6805, 0.7095], ["O", 0.7459, 0.3676, 0.8903], ["O", 0.3154, 0.9379, 0.7668], ["O", 0.1727, 0.1179, 0.943], ["Si", 0.9451, 0.7427, 0.8409], ["O", 0.189, 0.9038, 0.6256], ["O", 0.6248, 0.3872, 0.7559], ["Si", 0.2469, 0.0159, 0.7499], ["O", 0.1708, 0.0873, 0.657], ["O", 0.0692, 0.3861, 0.7587], ["O", 0.2511, 0.8563, 0.8949], ["Si", 0.9948, 0.0543, 0.7497], ["B", 0.7902, 0.1269, 0.9336], ["Si", 0.093, 0.9497, 0.942], ["O", 0.7066, 0.1451, 0.9155], ["O", 0.3667, 0.7224, 0.8679], ["O", 0.3607, 0.6171, 0.7936], ["B", 0.909, 0.7819, 0.6891], ["O", 0.514, 0.2109, 0.9234], ["O", 0.0728, 0.901, 0.9103], ["Si", 0.0141, 0.6583, 0.7242], ["O", 0.1448, 0.3457, 0.9621], ["O", 0.5666, 0.5072, 0.6234], ["Si", 0.4574, 0.6458, 0.8609], ["B", 0.0767, 0.4077, 0.95], ["O", 0.9407, 0.9261, 0.9584], ["O", 0.7631, 0.7649, 0.9197], ["B", 0.8626, 0.5206, 0.6269]]}, "definitions": "The barrier for holes is the channel's valence edge less the insulator's, and that for electrons is the insulator's conduction edge less the channel's. By our own rule, the glass's valence edge passes over one filled level for every 20 anions, which in oxides usually puts it 0.2 to 0.7 eV under the highest, and with nitrogen can put it further. Its conduction edge passes over up to as many empty levels that are spread over fewer than ten atoms.", "run_times": ["r²SCAN and HSE06 on the channel's crystal (4 atoms): 11 s on 16 vCPUs (Intel Xeon).", "melt, quench and vibrations of the glass with PET-MAD, 6 runs (126 atoms): 2,717 to 3,313 s each on 4 vCPUs (AMD EPYC).", "r²SCAN relaxation of the glass in the DFT code, 6 runs (126 atoms): 132 to 753 s each on 16 vCPUs (AMD EPYC, Intel Xeon).", "levels of the glass in the DFT code, once with HSE06 and twice with dielectric-dependent PBE0, 6 runs (126 atoms): 256 to 640 s each on 16 vCPUs (AMD EPYC, Intel Xeon).", "melt and quench of the insulator on the channel with PET-MAD, 10 runs (303 atoms): 799 to 2,002 s each on 16 vCPUs (AMD EPYC, Intel Xeon).", "r²SCAN relaxation of the stack in the DFT code, 10 runs (393 atoms): 283 to 807 s each on 16 vCPUs (AMD EPYC)."]}